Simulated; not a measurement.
{"formula": "HoCoO3", "space_group": "Pnma", "property": "the gap and the moments in a hybrid functional", "method": {"name": "a hybrid functional, starting from the crystal as relaxed in r²SCAN+U (U = 2.3 eV on Co)", "program": "dft", "settings": {"hybrid": "PBE0"}, "run_in": "PBE0", "as_run": ["The DFT code calculated the crystal as relaxed in r²SCAN+U, with no atom moved, in PBE0, which has 25% exact exchange at every range, with the rest of exchange and correlation from PBE."], "in_general": "Bands and any moments are made self-consistent in the hybrid from the ground state's magnetic order, with atoms held and without spin–orbit coupling. The less a crystal screens, the more exact exchange it needs. In our tests against 125 nonmagnetic solids' measured gaps, HSE06 was mostly nearer where PBE0 gave under 5 eV, which averaged 0.5 too wide. PBE0 was nearer above. Beyond 6.5 eV both fell short. The DFT code gives the levels and the moments, and our own scripts find the band edges among them.", "caveats": ["The 4f electrons of Ho are held in the core, so these bands lack their levels, some of which may really lie inside a gap.", "If this gap lies between the filled and the empty d levels of Co, a hybrid may overstate it, since in pyrite HSE06 sets such levels over 1 eV farther apart than GW does (Zhang and Jiang, 2021, Front. Chem. 9, 747972).", "Our PAW files hold the 4f electrons of Ho in the core, as those of a trivalent ion, so its 4f moments and levels are left out unless a method treats that shell by name."]}, "notes": ["The 4f electrons of Ho are held in the core, so these bands lack their levels, some of which may really lie inside a gap."], "values": {"band_gap_by_PBE0_in_eV": 3.95}, "structure": {"cell": {"a": 5.403, "b": 7.334, "c": 5.105}, "sites": [["Ho", "4c", 0.0714, 0.25, 0.4805], ["Co", "4a", 0, 0, 0], ["O", "4c", 0.4725, 0.25, 0.6], ["O", "8d", 0.1991, 0.5503, 0.6935]], "relaxed_in": "r²SCAN+U (U = 2.3 eV on Co)", "starting_structure": "a measured one from the Crystallography Open Database"}, "notes_on_the_results": {"notes": ["The DFT code calculated the crystal as relaxed in r²SCAN+U, with no atom moved, in PBE0, which has 25% exact exchange at every range, with the rest of exchange and correlation from PBE.", "Band gap (PBE0): 3.95 eV, indirect, from a point near k = (0, 0.2, 0.15) to Γ. At their nearest, the two edges' k-points lie 0.26 Å⁻¹ apart. The least direct gap is 3.98 eV, at a point near k = (0, 0.23, 0). If this gap lies between the filled and the empty d levels of Co, a hybrid may overstate it, since in pyrite HSE06 sets such levels over 1 eV farther apart than GW does (Zhang and Jiang, 2021, Front. Chem. 9, 747972). r²SCAN+U's own gap is 1.94 eV, from the zone-boundary point k = (0.5, 0, 0.5) to Γ, and its least direct gap is 1.97 eV. Here k is in the reciprocal axes of the conventional cell."]}, "run_times": {"this_calculation": ["PBE0 single point with band energies (20 atoms, 54 k-points, bands at 10 k-points): 2.6 min on 16 vCPUs (AMD EPYC)."]}}